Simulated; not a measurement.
{"formula": "Sr2B2O5", "space_group": "P-1", "property": "band gap", "method": {"name": "HSE06, without phonons or spin–orbit coupling, but for the values that name the coupling", "program": "dft", "known_error": "In our tests on crystals other than halides to which it gave 4 to 6 eV, HSE06 missed 14 measured band gaps by 0.4 eV on average, nearly always too narrow, and 28 edges of absorption by as much, either way."}, "notes": ["Coordinates of k are in the reciprocal axes of the conventional cell."], "caution": "The crystal's structure or ground state is in some doubt; see the notes after the results.", "values": {"band_gap_eV": 5.77, "gap_type": "indirect", "valence_top_at": "zone-boundary point k = (0, 0.5, −0.5)", "conduction_bottom_at": "Γ", "least_direct_gap_eV": 5.94, "least_direct_gap_at": "Γ", "band_gap_with_spin_orbit_eV": 5.77}, "structure": {"cell": {"a": 3.87, "b": 6.471, "c": 10.507, "alpha": 106.22, "beta": 90.53, "gamma": 91.65}, "sites": [["Sr", "2i", 0.2194, 0.3324, 0.0831], ["Sr", "2i", 0.2524, 0.7647, 0.6111], ["B", "2i", 0.3284, 0.3449, 0.6708], ["B", "2i", 0.3288, 0.8753, 0.1959], ["O", "2i", 0.2185, 0.0802, 0.2209], ["O", "2i", 0.2487, 0.3305, 0.5423], ["O", "2i", 0.2721, 0.5257, 0.7701], ["O", "2i", 0.2893, 0.7223, 0.078], ["O", "2i", 0.4919, 0.1642, 0.6939]], "relaxed_in": "r²SCAN", "starting_structure": "a guess, made by putting other elements into another crystal's structure, and relaxing or resizing it with learned potentials"}, "ground_state": {"method": "r²SCAN", "program": "dft", "energy_above_hull_meV_per_atom": 12, "band_gap_eV": 4.61, "magnetic_order": "none"}, "notes_on_the_results": {"notes": ["Spin–orbit coupling doesn't change the gap in r²SCAN on this structure, and so is taken not to change HSE06's.", "The remaining notes are on the crystal's structure and ground state.", "Another structure of this formula, a measured one (COD 1510800) in space group P2_1/c, lies 8 meV per atom below the crystal."]}, "run_times": {"this_property": ["HSE06 single point with band energies (18 atoms, 24 k-points, bands at 4 k-points): 14 s on 16 vCPUs (AMD EPYC).", "r²SCAN+SOC single point with band energies (18 atoms, 36 k-points, with a search for the band edges over many further k-points): 14 s on 16 vCPUs (AMD EPYC).", "Together these used 7.5 vCPU-minutes.", "Of these, the runs added for a study of the band edges with spin–orbit coupling (methods run: r²SCAN+SOC) used 3.7 vCPU-minutes.", "A calculation may also rest on runs that weren't added for it."]}}